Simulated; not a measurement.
{"formula": "HgIn2NpBr6", "space_group": "R3", "property": "Mössbauer parameters", "of": {"nucleus": "237Np"}, "method": {"name": "r²SCAN", "program": "dft", "known_error": "In our tests its isomer shifts missed 6 measured ones by 6 mm/s on average, of a range of 92."}, "notes": ["The parameters are for atoms at rest. They are calculated with harder PAW data than usual. Velocities are for the γ ray of 59.54 keV. They are calculated without the U, on the structure and in the magnetic order that r²SCAN+U gave. The coupling is eQVzz, for the ground level's tabulated quadrupole moment Q of +3886 mb (Stone, IAEA, INDC(NDS)-0833, 2021).", "The isomer shift is against NpAl₂, from the density at the nucleus by a straight line that is fitted to the measured shifts of 6 sites. So few sites, of which only one is in a metal, make the known error itself unsure. The one of Np(VI) was missed by 16 mm/s when it was left out of the fit. We haven't compared this nucleus's calculated couplings with measured ones.", "Spin–orbit coupling is left out, which can move the gradients at and beside Hg, In and Np. In our tests it moved some heavy elements' by next to nothing, and Bi's in Bi₂Se₃ by over half.", "The gradients are those of the magnetic state, whose order, uneven filling of the orbitals or slight distortion can give a site a gradient or an asymmetry that the structure's symmetry forbids.", "The remaining notes are on the crystal's structure and ground state.", "The ground state's moments on neptunium are the spins alone, without the orbital moments that spin–orbit coupling brings. The real moments on neptunium, and their order, may be quite different, or they may vanish.", "r²SCAN+U can choose the wrong magnetic order, or give one to a crystal that really has none."], "caution": "The crystal's structure or ground state is in some doubt; see the notes after the results.", "structure": {"cell": {"a": 7.873, "c": 23.234}, "sites": [["Hg", "3a", 0, 0, 0], ["In", "3a", 0, 0, 0.1474], ["In", "3a", 0, 0, 0.678], ["Np", "3a", 0, 0, 0.501], ["Br", "9b", 0.0586, 0.3151, 0.4336], ["Br", "9b", 0.0891, 0.736, 0.2384]], "relaxed_in": "r²SCAN+U (U = 1 eV on Np)", "starting_structure": "a calculated one from the Alexandria database"}, "values": {"sites": {"Np": {"isomer_shift_mm_per_s": -1, "quadrupole_coupling_mm_per_s": null}}}, "ground_state": {"method": "r²SCAN+U", "program": "dft", "energy_above_hull_meV_per_atom": 144, "magnetic_order": "antiferromagnetic", "kind_of_order_is_decided_in_this_method": false}, "notes_on_the_results": {"notes": ["At Np the calculation gives a quadrupole coupling eQVzz of +1.68 mm/s, from Vzz = +0.86 along c and η = 0.01, with Vzz in 10²¹ V/m².", "No quadrupole coupling is given as a value, since the f shell may be partly filled, and this calculation can't be relied on for which of its orbitals are filled.", "No hyperfine field is given, since at Np it usually comes mostly from the 5f electrons' orbital moment, which needs spin–orbit coupling.", "The remaining notes are on the crystal's structure and ground state.", "The magnetic order is undecided, since the lowest states are too close to rank with confidence. The spins lie 7.9 Å or more apart and hardly couple, so they would be paramagnetic at all but the lowest temperatures.", "The electrons with a U may settle in several states, and this is the lowest that a search found in this cell."]}, "run_times": {"this_property": ["r²SCAN single point, 2 runs (20 atoms, spin-polarised): 78 s (18 k-points) and 3.5 min (60 k-points) on 16 vCPUs (Intel Xeon).", "r²SCAN single point with electric field gradients (20 atoms, 60 k-points, spin-polarised, 800 eV cutoff): 27 min on 16 vCPUs (Intel Xeon).", "Together these used 8.6 vCPU-hours."]}}